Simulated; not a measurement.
{"formula": "Pd6Al2B", "space_group": "Fm-3m", "property": "optical response and colour of a metal", "method": {"name": "r²SCAN", "program": "dft", "known_error": "In our tests on 21 metals, its reflectance near 633 nm missed the measured one by 4 percentage points in the median, but by 19 to 28 in copper, TiN and AuAl₂, and in an earlier test by 38 in VN."}, "notes": ["The spectrum is that of independent particles, without local fields or spin–orbit coupling. The free electrons' damping isn't calculated, but taken as 0.1 eV. The transitions between bands are smeared by 0.1 eV, and their lifetimes, which would smooth peaks and dips, are left out.", "A reflectance is a flat surface's at normal incidence, and the colour is that of its mirror reflection in daylight. They and ε are means over polarisations. The film is free-standing and has that mean ε, and the sunlight is AM1.5G. The sphere is far smaller than the wavelength, and a value for a range is a mean over photon energy.", "The lowest plasmon is taken as the first energy at which ε₁ rises through zero with an ε₂ under 2, or under 5 if that zero is sharp. The strongest peak of energy loss can lie far higher. Over 8 eV ε₁ often grazes zero, so the plasmon can be many eV wide, and another zero could have counted. Its energy hasn't been tested against measurement."], "structure": {"cell": {"a": 7.961}, "sites": [["Pd", "24e", 0.2557, 0, 0], ["Al", "8c", 0.25, 0.25, 0.25], ["B", "4a", 0, 0, 0]], "relaxed_in": "r²SCAN", "starting_structure": "a calculated one from the Alexandria database"}, "values": {"unscreened_plasma_energy_of_free_electrons_eV": 4.13, "lowest_plasmon_eV": 14.75, "interband_onset_eV": null, "reflectance_percent": {"450 nm": 57, "550 nm": 63, "633 nm": 68, "650 nm": 68}, "permittivity_at_633_nm": {"ε1": -13, "ε2": 23}, "interband_ε2": {"0.5 eV": 26, "0.75 eV": 15, "1 eV": 33, "1.25 eV": 47, "1.5 eV": 43, "2 eV": 22, "3 eV": 9.4, "5 eV": 6.5}, "plasmonic_quality_−ε1/ε2_at_633_nm": 0.55, "colour_CIELAB": {"L*": 84, "a*": 0, "b*": 6, "C*": 6}, "sunlight_absorbed_by_an_opaque_piece_percent": 38, "daylight_through_a_10_nm_film_percent": 23, "absorption_of_a_small_sphere_in_water_um2_per_um3": {"400 to 700 nm": 19, "700 to 1350 nm": 3.1}, "mean_interband_ε2_from_800_to_2500_nm": 33}, "ground_state": {"method": "r²SCAN", "program": "dft", "energy_above_hull_meV_per_atom": 68, "magnetic_order": "none"}, "notes_on_the_results": {"notes": ["The mean ε₁ first rises through zero at 0.72 eV, but with an ε₂ of 20 that is too damped to count as a plasmon. The lowest zero that is sharp, or has little loss, is the plasmon at 14.75 eV.", "Up to 8 eV, the mean ε₂ of the transitions between bands has local peaks of 46 at 1.3 eV and 6.8 at 4.8 eV. It is already over 1 at 0.3 eV, the lowest energy that is looked at, so no onset is given. A clear window, in which it stays under 1 just above the plasmon, is looked for only where the plasmon lies under 5 eV.", "Between 0.5 and 5 eV, a small sphere of it in water absorbs with its most prominent peak at 3.94 eV, where its cross-section for each volume is 59 μm² per μm³ and ε is −0.69 + 5.7i. The sphere's plasmon needs ε₁ near −3.5 and a small ε₂."]}, "run_times": {"this_property": ["r²SCAN single point with independent-particle optics (9 atoms, 8×8×8 k-mesh, 132 bands, k·p interpolation between the k-points): 43 s on 4 vCPUs (AMD EPYC)."]}}